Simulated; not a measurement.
{"formula": "IrIn8Bi2", "space_group": "P-1", "property": "orbital make-up of the electronic states", "method": {"name": "r²SCAN, with Löwdin's projections of the states", "program": "our DFT code", "known_error": "In our tests on 61 crystals, our DFT code and VASP agreed within 0.05 eV on a centre and 1 point on a share nine times in ten, but another choice of orbitals often changes a share by 10 to 60% of itself, and typically moves a centre by 0.1 eV, or by 0.3 for an early metal's d and 0.7 for a metal's p."}, "notes": ["Our DFT code projects the states on free atoms' orbitals, made orthogonal by Löwdin's method, and our own script averages over energy, so counts and shares are approximate.", "A shell's centre is the mean energy of the middle 80% of its filled states, over all its element's atoms, and its marks are the means around their 10% and 90% points. Its count includes its share of the bonds, so a formally empty shell has one too.", "Energies are from the Fermi level, and states are counted down to −12 eV, or −17 for In 5s, In 5p, Bi 6s and Bi 6p. A shell may have gaps between its marks, so its centre is a mean and needn't be a level. Weight in a distant band can pull a mark far out, and the centre too.", "Densities of states are of both spins, and are converged to about 5%, except beside narrow peaks and in dips. Those at the Fermi level are averaged over about 0.1 eV, so beside a steep edge they take in its tail.", "The rest of the states lies in shells that aren't named, such as most elements' outer s, or in no orbital, as between the atoms. Most metals' empty p shells aren't projected on, so their neighbours' counts and shares take in part of that weight.", "These states are calculated without spin–orbit coupling, which would split Bi 6p, In 5p and Ir 5d."], "values": {"filled_shells": {"Ir 5d": {"electrons_per_atom": 8.2, "centre_eV": -2.76, "lower_mark_eV": -4.7, "upper_mark_eV": -1.3}, "In 5s": {"electrons_per_atom": 1.2, "centre_eV": -5.29, "lower_mark_eV": -8.4, "upper_mark_eV": -1.4}, "In 5p": {"electrons_per_atom": 1.8, "centre_eV": -3.56, "lower_mark_eV": null, "upper_mark_eV": -0.7}, "Bi 6s": {"electrons_per_atom": 1.8, "centre_eV": -10.71, "lower_mark_eV": -11.8, "upper_mark_eV": -5.0}, "Bi 6p": {"electrons_per_atom": 3.1, "centre_eV": -2.56, "lower_mark_eV": -6.2, "upper_mark_eV": -0.7}}, "states_at_the_fermi_level_per_eV_per_atom": 0.36, "mean_states_per_eV_per_atom_in_ranges_from_the_fermi_level": {"−1.5 to 0 eV": 0.44, "−0.3 to 0 eV": 0.39, "0 to 0.3 eV": 0.34, "0 to 1.5 eV": 0.43}, "shares_at_the_fermi_level_percent": {"In 5p": 48, "Bi 6p": 20, "In 5s": 18, "Ir 5d": 10, "Bi 6s": 2, "the rest": 3}, "states_at_the_fermi_level_per_eV_per_atom_of_its_element": {"Ir 5d": 0.39, "In 5s": 0.087, "In 5p": 0.24, "Bi 6s": 0.047, "Bi 6p": 0.39}}, "structure": {"cell": {"a": 6.098, "b": 7.271, "c": 7.55, "alpha": 77.49, "beta": 66.84, "gamma": 88.45}, "sites": [["Ir", "1a", 0, 0, 0], ["In", "2i", 0.0567, 0.8625, 0.356], ["In", "2i", 0.183, 0.6546, 0.9889], ["In", "2i", 0.2958, 0.2398, 0.0509], ["In", "2i", 0.4366, 0.0502, 0.6888], ["Bi", "2i", 0.346, 0.4604, 0.3503]], "relaxed_in": "r²SCAN", "starting_structure": "a calculated one from the Alexandria database"}, "ground_state": {"method": "r²SCAN", "program": "our DFT code", "energy_above_hull_meV_per_atom": 70, "magnetic_order": "none"}, "notes_on_the_results": {"notes": ["Part of In 5p lies far down, among the s bands, which pull its lower mark down to −8.7 eV, so that isn't given as a value.", "Within 1.5 eV of the Fermi level the density of states, per eV and atom and averaged over about 0.1 eV, is highest (0.57) at −1.45 eV. Within 1.5 eV of the Fermi level it is lowest (0.34) at +0.15 eV."]}, "run_times": {"this_property": ["Our DFT code, r²SCAN single point with density of states (11 atoms, 210 k-points, 1,200-point k-mesh for the density of states): 98 s on 16 vCPUs (AMD EPYC)."]}}